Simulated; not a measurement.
{"formula": "Ag4GeO4", "space_group": "P-1", "property": "band gap", "method": {"name": "HSE06, without phonons or spin–orbit coupling, but for the values that name the coupling", "program": "dft", "known_error": "In our tests on 80 compounds of Cu or Ag, HSE06 missed the measured gap by 0.35 eV on average, and was usually too narrow."}, "notes": ["HSE06's band edges were sought on its k-mesh, at points where the ground state's bands lie at or near their edges, and where its own levels pointed to a narrower gap. So a place that symmetry doesn't fix is usually taken from those bands, and is only rough.", "The change that spin–orbit coupling makes to the gap is from HSE06 made self-consistent with it.", "Coordinates of k are in the reciprocal axes of the conventional cell.", "The remaining notes are on the crystal's structure and ground state.", "A real form can lie above another if it is made at high pressure or temperature. DFT can also misrank two forms, as r²SCAN puts rutile above anatase, and hcp Co above bcc."], "values": {"band_gap_eV": 0.98, "gap_type": "indirect", "valence_top_at": "near k = (0.31, 0.44, −0.04)", "conduction_bottom_at": "Γ", "least_direct_gap_eV": 1.06, "least_direct_gap_at": "Γ", "band_gap_with_spin_orbit_eV": 0.97, "least_direct_gap_with_spin_orbit_eV": 1.04}, "structure": {"cell": {"a": 6.475, "b": 8.466, "c": 10.089, "alpha": 107.22, "beta": 93.4, "gamma": 95.39}, "sites": [["Ag", "2i", 0.0191, 0.0161, 0.2485], ["Ag", "2i", 0.0509, 0.4227, 0.8603], ["Ag", "2i", 0.0892, 0.3634, 0.3703], ["Ag", "2i", 0.2273, 0.8226, 0.9143], ["Ag", "2i", 0.3229, 0.1823, 0.5268], ["Ag", "2i", 0.4128, 0.6016, 0.6686], ["Ag", "2i", 0.4436, 0.6525, 0.1618], ["Ag", "2i", 0.48, 0.9649, 0.7439], ["Ge", "2i", 0.199, 0.7699, 0.4412], ["Ge", "2i", 0.2771, 0.2483, 0.0603], ["O", "2i", 0.0478, 0.347, 0.5786], ["O", "2i", 0.0824, 0.355, 0.1543], ["O", "2i", 0.2214, 0.9519, 0.5868], ["O", "2i", 0.2222, 0.2203, 0.8826], ["O", "2i", 0.2422, 0.8248, 0.2898], ["O", "2i", 0.2802, 0.0578, 0.0984], ["O", "2i", 0.3866, 0.6385, 0.4661], ["O", "2i", 0.4801, 0.6243, 0.8881]], "relaxed_in": "r²SCAN", "starting_structure": "a measured one from the Crystallography Open Database"}, "ground_state": {"method": "r²SCAN", "program": "dft", "energy_above_hull_meV_per_atom": 17, "band_gap_eV": 0.16, "magnetic_order": "none"}, "notes_on_the_results": {"notes": ["The remaining notes are on the crystal's structure and ground state.", "The crystal lies 17 meV per atom above another structure of this formula, one built by analogy in space group P4_2/n."]}, "run_times": {"this_property": ["HSE06 single point with band energies (36 atoms, 24 k-points, bands at 5 k-points): 95 s on 32 vCPUs (AMD EPYC).", "HSE06 single point with band energies (36 atoms, 12 k-points, bands at 7 k-points): 1.8 min on 16 vCPUs (AMD EPYC).", "HSE06 single point (36 atoms, 24 k-points): 4.2 min on 32 vCPUs (AMD EPYC).", "HSE06 single point (36 atoms, 12 k-points): 4.4 min on 16 vCPUs (AMD EPYC).", "r²SCAN+SOC single point with band energies (36 atoms, 24 k-points, with a search for the band edges over many further k-points): 75 s on 16 vCPUs (AMD EPYC).", "HSE06+SOC single point with band energies (36 atoms, 12 k-points, bands at 2 k-points): 12 min on 32 vCPUs (Intel Xeon).", "Together these used 12 vCPU-hours."]}}